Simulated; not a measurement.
{"series": "AlN with n Mg on cation sites and n Hf on cation sites, in a cell of 48 formula units, with the dopants in quasi-random arrangement 3, stress-free", "what_changes": "the number n", "about": "These values are gathered from the members' own records, and the series may have further members that aren't given here. A pair of members is compared in the methods that have both. The methods disagree on it if two put it in opposite orders, each by more than any stated margin, and it's otherwise too close to tell if one is within that margin. Signs are counted likewise. A percentage is null where the mean size is within the margin. Agreement between methods doesn't show that they're right.", "quantities": [{"quantity": "the rock salt phase's energy over the wurtzite phase's, in meV per formula unit"}, {"quantity": "the wurtzite phase's gap, in eV", "methods_and_checks": ["DFT, from structures that the learned potential PET-MAD proposed. Each semilocal functional has its own relaxations, and any other method is a single point on those of r²SCAN+rVV10. The gap counts a defect's level. The nearest checks against measurements follow. The HSE06 gap, against AlScN, AlBN, AlYN and ZnMgO films: 12% off on 13 values (mark 10%); the changes are 39% off; 7 of 8 go the right way. This missed our marks."], "agreement": {"margin": 0.03, "all methods": {"on_each_pair's_order": {"agree": 3, "disagree": 0}}, "r²SCAN against r²SCAN+rVV10": {"on_each_pair's_order": {"agree": 3, "disagree": 0}, "mean_difference": 0.0233, "mean_absolute_difference_as_percent_of_the_mean_size": 0.7}, "HSE06 against r²SCAN+rVV10": {"on_each_pair's_order": {"agree": 3, "disagree": 0}, "mean_difference": 0.763, "mean_absolute_difference_as_percent_of_the_mean_size": 22.0}}}, {"quantity": "the barrier to uniform reversal by the layered hexagonal structure, in meV per formula unit"}, {"quantity": "the barrier on the lowest free path found, in meV per formula unit"}, {"quantity": "the polarisation that reverses by the layered hexagonal structure, in μC/cm²", "methods_and_checks": ["DFT, from structures that the learned potential PET-MAD proposed. Each semilocal functional has its own relaxations, and any other method is a single point on those of r²SCAN+rVV10. The nearest checks against measurements follow, for r²SCAN+rVV10. The polarisation, against the remanent one of AlScN, AlBN, AlYN, AlGdN, GaScN and ZnMgO films: 7% off on 15 values (mark 10%); the changes are 37% off; 6 of 6 go the right way. This met our marks."], "agreement": {"margin": 0.3, "all methods": {"on_each_pair's_order": {"agree": 3, "disagree": 0}}, "r²SCAN against r²SCAN+rVV10": {"on_each_pair's_order": {"agree": 3, "disagree": 0}, "mean_difference": 0.667, "mean_absolute_difference_as_percent_of_the_mean_size": 0.7}}}]}